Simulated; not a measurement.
{"formula": "C7H5ClO3", "space_group": "P2_1/c", "property": "relaxed structure and formation energy", "method": {"name": "r²SCAN+rVV10", "program": "dft", "known_error": "On molecular and organic crystals with hydrogen in our tests, none with a Hubbard U, it put 14 formation energies 0.1 eV per atom below their measured enthalpies, and made volumes 5% too small, on average. Its competing phases and elements may have used any of our builds. Put on one zero, their energies agreed within 0.13 meV per atom in nine of ten, but about one magnetic run in fifty ended in another state."}, "notes": ["The hull is built from a list of measured and predicted phases of these elements, in the same method. Most of those were relaxed by a learned potential and then loosely by DFT, which in a few left the potential's cell as it was.", "The formation energy leaves out zero-point energy, which matters with so much hydrogen.", "The cohesive energy is relative to free atoms, and not to free molecules.", "An organic compound can lie far above the hull and still keep, since its bonds change only over high barriers.", "The groups are judged by their atoms' distances, and leave out bonds to metals.", "A label such as C1 counts that element's sites, in the structure's order.", "The formation energy is relative to graphite, H₂ molecules, O₂ molecules and Cl₂ molecules.", "Our list of phases has no other structure of this formula, so none was compared.", "In a crystal of molecules, the gap in r²SCAN+rVV10 was typically 35 to 45% narrower than by G₀W₀ in our tests."], "structure": {"cell": {"a": 3.639, "b": 14.451, "c": 12.592, "beta": 95.91}, "sites": [["C", "4e", 0.028, 0.2283, 0.0104], ["C", "4e", 0.0543, 0.2, 0.4365], ["C", "4e", 0.0864, 0.7141, 0.1714], ["C", "4e", 0.131, 0.6447, 0.5197], ["C", "4e", 0.2467, 0.7011, 0.7025], ["C", "4e", 0.2349, 0.1133, 0.4679], ["C", "4e", 0.2644, 0.6325, 0.6267], ["H", "4e", 0.0604, 0.0956, 0.2879], ["H", "4e", 0.1366, 0.2388, 0.0928], ["H", "4e", 0.1507, 0.5896, 0.4625], ["H", "4e", 0.3518, 0.69, 0.7851], ["H", "4e", 0.4942, 0.0442, 0.5801], ["O", "4e", 0.0692, 0.6494, 0.2468], ["O", "4e", 0.2679, 0.0497, 0.4022], ["O", "4e", 0.3634, 0.1052, 0.5688], ["Cl", "4e", 0.4559, 0.5268, 0.6663]], "relaxed_in": "r²SCAN+rVV10", "before_relaxation": {"source": "a measured one from the Crystallography Open Database", "space_group": "P2_1/c", "cell": {"a": 3.724, "b": 14.418, "c": 12.916, "beta": 97.93}, "sites": [["C", "4e", 0.0278, 0.2279, 0.0068], ["C", "4e", 0.0631, 0.2026, 0.4331], ["C", "4e", 0.0723, 0.7183, 0.1723], ["C", "4e", 0.1332, 0.644, 0.5227], ["C", "4e", 0.2363, 0.6972, 0.703], ["C", "4e", 0.2425, 0.1146, 0.4646], ["C", "4e", 0.2622, 0.6303, 0.6279], ["H", "4e", 0.0572, 0.1078, 0.2761], ["H", "4e", 0.1161, 0.2387, 0.0784], ["H", "4e", 0.1553, 0.5968, 0.4725], ["H", "4e", 0.3285, 0.6859, 0.7742], ["H", "4e", 0.4705, 0.0555, 0.5756], ["O", "4e", 0.0507, 0.6554, 0.2493], ["O", "4e", 0.2849, 0.053, 0.4008], ["O", "4e", 0.3598, 0.1061, 0.5648], ["Cl", "4e", 0.4583, 0.5244, 0.6668]]}}, "values": {"formation_energy_eV_per_atom": -0.445, "energy_above_hull_meV_per_atom": 192, "cohesive_energy_eV_per_atom": 5.16, "band_gap_eV": 2.87, "gap_is_direct": false, "least_direct_gap_eV": 2.94, "density_g_per_cm3": 1.74, "volume_Å3_per_atom": 10.29, "magnetic_order": "none", "covalent_groups_of_non_metals_per_formula_unit": {"C7H5ClO3": 1}, "dimensions_of_bonding": 0, "is_polar": false, "nearest_neighbours_Å": {"H–O": 0.99, "C–H": 1.08, "C–O": 1.25, "C–C": 1.38, "C–Cl": 1.73}, "neighbours": {"C1, C4 and C5": "1 H at 1.08 Å and 2 C at 1.38 to 1.40 Å (C–C–C 118 to 121°)", "C2": "3 C (1 at 1.40, 1 at 1.42 and 1 at 1.45 Å)", "C3": "1 O at 1.34 Å and 2 C at 1.40 and 1.42 Å", "C6": "2 O at 1.25 and 1.31 Å (122° apart) and 1 C at 1.45 Å", "C7": "2 C at 1.38 and 1.40 Å (123° apart) and 1 Cl at 1.73 Å", "H1 and H5": "1 O at 0.99 to 1.01 Å, facing 1 O at 1.61 to 1.69 Å (O–H···O 147 to 176°)", "H2, H3 and H4": "1 C at 1.08 Å", "O1 and O3": "1 H at 0.99 to 1.01 Å and 1 C at 1.31 to 1.34 Å", "O2": "1 C at 1.25 Å", "Cl": "1 C at 1.73 Å"}, "lowest_mixture_of_other_formulas": [{"formula": "C", "share_of_atoms": 0.406}, {"formula": "(H3O)Cl·2H2O", "space_group": "Cc", "share_of_atoms": 0.344, "formation_energy_eV_per_atom": -1.036, "structure_is_from": "the Materials Project"}, {"formula": "(H3O)Cl", "space_group": "R3m", "share_of_atoms": 0.156, "formation_energy_eV_per_atom": -0.969, "structure_is_from": "the Materials Project"}, {"formula": "CO2", "space_group": "Pa-3", "share_of_atoms": 0.094, "formation_energy_eV_per_atom": -1.384, "structure_is_from": "the Materials Project"}], "energy_above_that_mixture_meV_per_atom": 192}, "measured": ["Measured at 120 K: a = 3.724 Å, b = 14.418 Å, c = 12.916 Å and β = 97.93° (Montis and Hursthouse, CrystEngComm, 2012; COD 7208258). The relaxed volume is 4.1% smaller. In the measured cell, the relaxed fractional coordinates put every atom but H within 0.12 Å of its measured place, and every H within 0.24 Å. A measured place of H is often rough, above all where it was found with X-rays, which hardly see H and put it too near the atom that it is bonded to."], "notes_on_the_results": {"notes": ["DFT reaches this structure both by itself and after a learned potential has taken the relaxation's first steps. No distortion of lower symmetry was looked for, except any that an order of spins or orbitals brings, so the crystal may be unstable against one.", "The strongest bonds, judged by their lengths, form separate C₇H₅O₃Cl groups, and the shortest contact between those is H–O at 1.61 Å. Between atoms other than H it is O–O at 2.62 Å.", "No moments survive from a start with parallel spins.", "The band gap is indirect, from Γ to the zone-boundary point k = (0.5, 0, 0). The least direct gap lies at a point near k = (0, 0.33, 0). Here k is in the reciprocal axes of the conventional cell."]}, "run_times": {"relaxation_and_ground_state": ["The learned potential PET-MAD, first guess at the structure, which DFT may not use (64 atoms): 25 s on 4 vCPUs (Intel Xeon).", "r²SCAN+rVV10 single point, 2 runs (64 atoms, spin-polarised): 26 s (16 k-points) and 35 s (20 k-points) on 16 vCPUs (Intel Xeon).", "r²SCAN+rVV10 relaxation, 5 runs (64 atoms): from 16 s (16 k-points, 2 steps) to 73 s (20 k-points, 14 steps) on 16 vCPUs (Intel Xeon), summing to 3.2 min.", "r²SCAN+rVV10 single point with band energies, 3 runs (64 atoms, 16 k-points): from 28 s (bands at 14 k-points) to 63 s (bands at 90 k-points) on 16 vCPUs (Intel Xeon), summing to 2.3 min.", "Together these used 1.8 vCPU-hours."]}}